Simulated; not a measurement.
{"subject": "Segregation of Re to the coincidence interface of Mo(110) with two sheets of graphene", "series": ["Guests at the coincidence interface of Mo(110) with two sheets of graphene, in which the guest changes", "Re at the interfaces of Mo (bcc), in which the other material or the faces that meet changes"], "method": "Plane-wave PAW r²SCAN+rVV10, at a cutoff of 450 eV, with no spin–orbit coupling, zero-point energy or entropy. The periodic cell has 184 sites and one guest for every 1.12 nm² of the interface, 10.4 Å from its images. Its size is fixed, and its second interface, whose atoms are held, is 13.3 Å away across the Mo. The learned potential PET-MAD proposed forms at the interface from 47 starts. r²SCAN+rVV10 relaxed 16 of those forms, mostly the likeliest to be lowest. The perfect crystal, in a cell of 128 sites, was searched likewise. The starts had the guest both on sites and in holes, and an atom that it replaces goes to the perfect crystal. A guest beside a vacancy wasn't tried, and a large one may lie lower there. Nor was it tried on the sites of the C or inside that, where it may lie lower. Relaxations ran to 0.015 eV/Å, looser than the program's default, on 4 k-points with a Gaussian smearing of 0.25 eV. Each energy is a single point on 28 k-points, at a smearing of 0.15 eV, with a search for lower electronic states, extrapolated to no smearing. In those the program solves a few k-points and interpolates to the rest, which isn't its default, and the search's trials take a coarser mesh. The other cells' meshes are about as dense. The other methods are such single points on r²SCAN+rVV10's lowest structures, scaled to their own volume of Mo: rev-vdW-DF2 (390 eV, lengths × 1.0015) and RPBE+D4 (390 eV, lengths × 0.9959). Neighbours are an element's atoms up to 1.25 times as far as its nearest. A segregation energy is a form's energy less that of the guest's lowest form in the perfect crystal, so a negative one means that the interface binds it. Whether the guest would dissolve or precipitate isn't tested.", "known_errors": "In our tests on 6 cases at interfaces, twice the area moved the lowest segregation energy by 0.04 eV on average (8% of the mean size, and at most 0.11 eV), and the change in the work of separation by 0.07 eV on average (8% of the mean size, and at most 0.18 eV). Harder searches on other potentials found a form over 0.05 eV lower, in the bulk or at the interface, in none of 20 random cases, and on the faces in 4 of 20. None of those tests had a compound wire or SiO2. ", "lab_check": "Too few measurements could be compared to pass or fail our segregation energies at interfaces. Against the only one, a loosely measured enthalpy at Al's interface with Al₂O₃, r²SCAN bound the guest too weakly, by 57% of the measured size.", "clean_interface": {"method": "r²SCAN+rVV10", "surface_cells_of_wire_and_partner": [16, 22], "angle_between_their_shortest_lattice_vectors_deg": 6.2, "wire_strain_percent": 0, "partner_principal_strains_percent": [-0.1, -2.6], "wire_thickness_A": 13.3, "partner_thickness_A": 5.9, "wire_atoms_in_a_full_layer": 16, "wire_atoms_added_at_the_interface": 0, "wires_outer_layers": [{"atoms": 16, "spacing_from_the_partners_first_layer_A": 2.43}], "pairs_across_the_interface": {"Mo-C": {"shortest_A": 2.25, "within_2.76_A": {"pairs_per_nm2": 33.1, "mean_A": 2.51}}}, "work_of_separation_J_m2": 0.99, "work_of_parting_one_layer_within_the_wire_J_m2": 6.68, "found_by": "learned potentials' searches over translations and the number of the wire's atoms, with the lowest forms relaxed in r²SCAN+rVV10. The orientation and termination were chosen, and the interface was kept sharp."}, "doubts": ["Some of these results are doubtful; see the notes after them."], "in_the_perfect_crystal": [{"form": "in place of Mo", "r²SCAN+rVV10": {"site_without_the_guest": {"neighbours": "14 Mo at a mean 2.90 Å", "Voronoi_volume_A3": 15.5}, "guest_to_neighbours_A": {"Mo": [2.72, 2.72, 2.72, 2.72, 2.72, 2.72, 2.72, 2.72, 3.14, 3.14, 3.14, 3.14, 3.14, 3.14]}, "guest_Voronoi_volume_A3": 15.5, "largest_move_of_the_host_A": 0.01, "guest_Bader_charge_e": -0.83, "guest_Hirshfeld_moment_muB": 0.0}, "rev-vdW-DF2": {"guest_Hirshfeld_moment_muB": 0.0}, "RPBE+D4": {"guest_Hirshfeld_moment_muB": 0.0}}], "at_the_interface": [{"form": "in place of Mo, 3.4 Å from the plane", "such_places_per_nm2": 0.89, "r²SCAN+rVV10": {"site_without_the_guest": {"neighbours": "14 Mo at a mean 2.89 Å", "Voronoi_volume_A3": 15.3}, "guest_to_neighbours_A": {"Mo": [2.69, 2.69, 2.69, 2.69, 2.73, 2.73, 2.74, 2.75, 3.05, 3.07, 3.1, 3.11, 3.16, 3.16]}, "guest_Voronoi_volume_A3": 15.3, "largest_move_of_the_host_A": 0.08, "guest_Bader_charge_e": -0.8, "guest_Hirshfeld_moment_muB": 0.0, "segregation_energy_eV": -0.04}, "rev-vdW-DF2": {"guest_Hirshfeld_moment_muB": 0.0}, "RPBE+D4": {"guest_Hirshfeld_moment_muB": 0.0}}, {"form": "in place of Mo, 3.4 Å from the plane", "such_places_per_nm2": 0.89, "r²SCAN+rVV10": {"site_without_the_guest": {"neighbours": "14 Mo at a mean 2.89 Å", "Voronoi_volume_A3": 15.4}, "guest_to_neighbours_A": {"Mo": [2.69, 2.7, 2.7, 2.71, 2.71, 2.72, 2.73, 2.74, 3.04, 3.07, 3.11, 3.12, 3.14, 3.15]}, "guest_Voronoi_volume_A3": 15.3, "largest_move_of_the_host_A": 0.07, "guest_Bader_charge_e": -0.78, "guest_Hirshfeld_moment_muB": 0.0, "segregation_energy_eV": -0.04}}, {"form": "in place of Mo, 3.4 Å from the plane", "such_places_per_nm2": 0.89, "r²SCAN+rVV10": {"site_without_the_guest": {"neighbours": "14 Mo at a mean 2.89 Å", "Voronoi_volume_A3": 15.3}, "guest_to_neighbours_A": {"Mo": [2.67, 2.7, 2.71, 2.72, 2.72, 2.72, 2.72, 2.73, 3.05, 3.09, 3.11, 3.12, 3.14, 3.15]}, "guest_Voronoi_volume_A3": 15.3, "largest_move_of_the_host_A": 0.07, "guest_Bader_charge_e": -0.79, "guest_Hirshfeld_moment_muB": 0.0, "segregation_energy_eV": -0.03}}, {"form": "in place of Mo, 3.4 Å from the plane", "such_places_per_nm2": 0.89, "r²SCAN+rVV10": {"site_without_the_guest": {"neighbours": "14 Mo at a mean 2.89 Å", "Voronoi_volume_A3": 15.3}, "guest_to_neighbours_A": {"Mo": [2.67, 2.68, 2.7, 2.7, 2.71, 2.72, 2.73, 2.75, 3.06, 3.11, 3.12, 3.13, 3.14, 3.16]}, "guest_Voronoi_volume_A3": 15.3, "largest_move_of_the_host_A": 0.07, "guest_Bader_charge_e": -0.8, "guest_Hirshfeld_moment_muB": 0.0, "segregation_energy_eV": -0.03}}, {"form": "in place of Mo, 3.4 Å from the plane", "such_places_per_nm2": 0.89, "r²SCAN+rVV10": {"site_without_the_guest": {"neighbours": "14 Mo at a mean 2.89 Å", "Voronoi_volume_A3": 15.3}, "guest_to_neighbours_A": {"Mo": [2.68, 2.7, 2.7, 2.71, 2.71, 2.72, 2.72, 2.74, 3.04, 3.11, 3.13, 3.13, 3.13, 3.15]}, "guest_Voronoi_volume_A3": 15.3, "largest_move_of_the_host_A": 0.06, "guest_Bader_charge_e": -0.8, "guest_Hirshfeld_moment_muB": 0.0, "segregation_energy_eV": -0.03}}, {"form": "in place of Mo, 3.4 Å from the plane", "such_places_per_nm2": 0.89, "r²SCAN+rVV10": {"site_without_the_guest": {"neighbours": "14 Mo at a mean 2.89 Å", "Voronoi_volume_A3": 15.4}, "guest_to_neighbours_A": {"Mo": [2.65, 2.69, 2.7, 2.71, 2.73, 2.73, 2.73, 2.75, 3.08, 3.1, 3.11, 3.13, 3.14, 3.16]}, "guest_Voronoi_volume_A3": 15.3, "largest_move_of_the_host_A": 0.06, "guest_Bader_charge_e": -0.8, "guest_Hirshfeld_moment_muB": 0.0, "segregation_energy_eV": -0.02}}, {"form": "in place of Mo, 1.2 Å from the plane (the roomiest site)", "such_places_per_nm2": 0.89, "r²SCAN+rVV10": {"site_without_the_guest": {"neighbours": "10 Mo at a mean 2.86 Å and 10 C at a mean 3.43 Å", "Voronoi_volume_A3": 16.6}, "guest_to_neighbours_A": {"Mo": [2.55, 2.56, 2.68, 2.69, 2.7, 2.73, 3.01, 3.02, 3.13, 3.14], "C": [3.31, 3.32, 3.35, 3.36, 3.49, 3.5, 3.8, 3.82, 3.83, 3.88, 4.09]}, "guest_Voronoi_volume_A3": 16.5, "largest_move_of_the_host_A": 0.07, "guest_Bader_charge_e": -0.61, "guest_Hirshfeld_moment_muB": 0.0, "segregation_energy_eV": 0.08}}, {"form": "in place of Mo, 1.3 Å from the plane (the tightest site)", "such_places_per_nm2": 0.89, "r²SCAN+rVV10": {"site_without_the_guest": {"neighbours": "3 C at a mean 2.43 Å and 10 Mo at a mean 2.87 Å", "Voronoi_volume_A3": 14.2}, "guest_to_neighbours_A": {"C": [2.24, 2.49, 2.64], "Mo": [2.57, 2.64, 2.71, 2.71, 2.72, 2.74, 3.01, 3.04, 3.1, 3.18]}, "guest_Voronoi_volume_A3": 14.1, "largest_move_of_the_host_A": 0.09, "guest_Bader_charge_e": -0.39, "guest_Hirshfeld_moment_muB": 0.0, "segregation_energy_eV": 0.33}}], "lowest_form": {"segregation_energy_eV": {"r²SCAN+rVV10": -0.04, "rev-vdW-DF2": -0.04, "RPBE+D4": -0.01}, "agreement": "In r²SCAN+rVV10, rev-vdW-DF2 and RPBE+D4 the value is within 0.05 eV of zero."}, "cohesion": {"method": "The cell is parted between its two materials by 13 Å of vacuum, with a dipole correction, and relaxed. The change in the work of separation is the guest's energy on the faces less that in its lowest form at the interface (Rice and Wang's measure), so a positive one strengthens it and a negative one embrittles it. This is ideal brittle parting, with no plasticity, and it matters only as far as the guest gathers there. r²SCAN+rVV10 relaxed 5 of the potential's forms on the faces. The two materials stay joined at the cell's second interface.", "lab_check": "This sort missed its lab check, of the sign of a guest's effect on adhesion. With the guest in the lowest form that counted on either face, r²SCAN (in some cases r²SCAN+rVV10) had the right sign in 12 of 13 cases where it lowers a measured adhesion, and in 6 of 11 where it raises one (3 of 11 before we found values on oxides' faces unsound, and stopped counting them). With the guest kept on the wire's face those were 9 of 13 and 9 of 11. Most of the measurements are loose, and a bare face can be far more reactive than a real one.", "doubts": ["Some of these results are doubtful; see the notes after them."], "with_the_guest_on_the_face_of_the_wire": {"form": "in place of Mo, in the outermost plane of the face of Mo", "r²SCAN+rVV10": {"site_without_the_guest": {"neighbours": "10 Mo at a mean 2.86 Å"}, "guest_to_neighbours_A": {"Mo": [2.59, 2.59, 2.7, 2.7, 2.71, 2.71, 3.03, 3.03, 3.12, 3.12]}, "largest_move_of_the_host_A": 0.1, "guest_Bader_charge_e": -0.74, "guest_Hirshfeld_moment_muB": 0.0, "change_in_work_function_eV": 0.02, "segregation_energy_eV": 0.01}, "rev-vdW-DF2": {"guest_Hirshfeld_moment_muB": 0.0}, "RPBE+D4": {"guest_Hirshfeld_moment_muB": 0.0}, "change_in_work_of_separation_eV_per_guest": {"r²SCAN+rVV10": 0.05, "rev-vdW-DF2": 0.02, "RPBE+D4": 0.09}, "at_this_coverage": {"r²SCAN+rVV10": {"J_m2": 0.01, "percent_of_the_clean_work": 0.7}}, "agreement": "In RPBE+D4 it raises the work of separation of the interface. In r²SCAN+rVV10 and rev-vdW-DF2 the value is within 0.05 eV of zero. They span 0.07 eV, or 78% of the largest."}, "with_the_guest_on_the_face_of_the_other_material": {"form": "added, 2.8 Å beyond the outermost plane of the face of C", "r²SCAN+rVV10": {"guest_to_neighbours_A": {"C": [3.29, 3.52, 3.52, 3.56, 3.92, 3.96, 3.98, 3.99, 4.03, 4.04]}, "largest_move_of_the_host_A": 0.21, "guest_Bader_charge_e": 0.04, "guest_Hirshfeld_moment_muB": 4.93, "change_in_work_function_eV": 0.27, "segregation_energy_eV": 7.62}, "rev-vdW-DF2": {"guest_Hirshfeld_moment_muB": 4.92}, "RPBE+D4": {"guest_Hirshfeld_moment_muB": 4.92}, "change_in_work_of_separation_eV_per_guest": {"r²SCAN+rVV10": 7.66, "rev-vdW-DF2": 7.76, "RPBE+D4": 7.57}, "at_this_coverage": {"r²SCAN+rVV10": {"J_m2": 1.1, "percent_of_the_clean_work": 110.9}}, "agreement": "The methods agree on the sign. In r²SCAN+rVV10, rev-vdW-DF2 and RPBE+D4 it raises the work of this parting, which isn't the easiest. They span 0.19 eV, or 2% of the largest."}, "notes_on_the_results": {"doubts": ["The host's moves on the faces count from a stored cell, which moves by up to 0.4 Å with no guest.", "In RPBE+D4, on the faces, the program questioned a state or an energy (dispersion_reference_change)."]}}, "structure": {"about": "The lowest form at the interface, relaxed in r²SCAN+rVV10, in Å, from the guest outwards. The interface is normal to z.", "cell": [[1.815, 10.267, 0.0], [-9.982, 5.133, 0.0], [1.536, -0.864, 19.158]], "atoms": "Re 0.00 0.00 0.00; Mo -0.90 -1.31 2.17; Mo 0.91 1.33 2.15; Mo -0.91 -1.29 -2.18; Mo 0.91 1.28 -2.19; Mo -0.91 2.57 0.02; Mo 0.91 -2.57 0.01; Mo -2.74 -0.01 0.05; Mo 2.75 0.01 0.03; Mo 1.78 -1.23 2.15; Mo -1.77 1.24 2.18; Mo -1.81 1.28 -2.17; Mo 1.82 -1.29 -2.17; Mo -1.83 -2.57 0.05; Mo 1.83 2.57 0.03; C -0.64 -0.10 4.30; C 0.76 0.19 4.29; Mo 0.00 -0.01 -4.41; Mo -3.63 -1.29 -2.17; Mo 0.00 3.85 -2.18; Mo -0.01 -3.85 -2.18; Mo 3.64 1.28 -2.17; Mo 0.00 -3.86 2.18; Mo -3.62 2.57 0.09; Mo 3.63 -2.58 0.08; Mo -0.01 3.88 2.20; Mo 3.65 1.26 2.23; Mo -3.63 -1.26 2.27; C -1.04 -1.44 4.41; C 1.16 1.52 4.38; C 1.75 -0.81 4.39; C -1.63 0.91 4.44; C -0.05 -2.44 4.32; C 0.16 2.53 4.34; C 1.35 -2.14 4.37; C -1.23 2.24 4.43; Mo 2.72 -0.01 -4.40; Mo -2.72 -0.01 -4.40; Mo -0.91 2.56 -4.41; Mo 0.90 -2.57 -4.40; Mo -4.53 1.28 -2.16; Mo -2.72 3.85 -2.17; Mo -2.72 -3.85 -2.18; Mo 2.72 3.85 -2.18; Mo 2.73 -3.86 -2.17; Mo 4.55 -1.29 -2.16; Mo -2.73 3.82 2.26; Mo 2.72 -3.82 2.26; Mo 4.52 -1.27 2.25; Mo -0.91 -5.13 0.04; Mo 2.75 3.84 2.21; Mo -4.54 -2.58 0.07; Mo -4.52 1.27 2.28; Mo -2.74 -3.83 2.25; Mo 4.55 2.58 0.06; Mo 1.81 2.56 -4.41; C 3.14 -0.49 4.39; C -3.01 0.58 4.48; Mo -1.81 -2.58 -4.42; Mo -1.80 5.13 0.06; Mo 1.81 -5.13 0.04; C -2.43 -1.75 4.55; C 2.56 1.84 4.46; C -3.41 -0.76 4.66; C 3.55 0.85 4.57; C -0.45 -3.77 4.45; C 0.56 3.86 4.46; C 2.33 -3.15 4.55; C -2.20 3.25 4.66; Mo -3.62 2.56 -4.39; Mo 3.63 -2.58 -4.39; C -3.97 1.60 4.60; C 4.11 -1.50 4.55; C -2.82 -3.08 4.75; C 2.95 3.17 4.63; C -1.84 -4.07 4.59; C 1.96 4.16 4.51; C 3.70 -2.85 4.57; C -3.56 2.94 4.66; C 0.55 -4.77 4.51; C -0.43 4.86 4.61; C 1.94 -4.48 4.66; Mo 0.90 1.26 -6.63; Mo 4.54 2.56 -4.39; Mo -4.53 -2.58 -4.40; Mo 0.90 5.13 -4.41; Mo -4.51 5.13 0.07; Mo -0.89 -1.29 -6.66; Mo 4.52 -5.14 0.08; C -1.80 4.57 4.84; Mo -5.44 -0.01 -4.39; Mo -1.81 5.12 -4.40; Mo 1.82 -1.30 -6.63; Mo 1.81 -5.13 -4.40; C -4.75 -1.05 5.03; Mo -1.81 1.29 -6.64; C 4.88 1.14 4.97; C 5.46 -1.17 4.73; C 0.39 0.22 7.37; C -4.17 -3.37 5.12; C 0.00 -1.11 7.54; Mo 3.61 1.26 -6.61; C 1.78 0.52 7.42; Mo -3.60 -1.28 -6.62; C -0.57 1.22 7.54; C 4.66 -3.87 4.71; Mo -0.02 3.84 -6.65; Mo -3.63 6.41 -2.17; Mo -3.63 6.41 2.18; Mo 3.64 -6.42 -2.17; Mo 0.00 -3.85 -6.66; Mo 3.64 -6.43 2.19; C -5.14 -2.37 5.23; C 5.85 0.14 5.03; C 5.27 2.47 5.18; C 0.97 -2.11 7.52; C 2.89 -5.47 4.97; C -0.17 2.55 7.60; C -2.75 5.56 5.10; C 2.74 -0.49 7.58; Mo 2.70 3.84 -6.62; Mo 2.72 -3.86 -6.60; Mo -4.52 1.28 -6.62; C 2.35 -1.81 7.56; Mo 4.54 -1.30 -6.61; Mo -2.73 3.84 -6.62; Mo -4.54 5.13 -4.39; C 2.17 1.84 7.63; C -1.34 -1.40 7.91; Mo -2.72 -3.86 -6.66; C -1.92 0.93 7.88; C 1.20 2.84 7.60; C -2.32 -0.41 8.03; C 4.26 -5.17 5.01; C 0.58 -3.42 7.80; C -1.74 -2.74 8.09; C -1.12 3.54 7.89; Mo 0.00 0.00 -8.76; C -2.91 1.91 8.05; C 2.49 -6.80 4.99; C -0.77 -3.75 7.97; C 4.09 -0.20 7.95; C 3.30 -2.81 7.84; C -3.71 -0.72 8.15; C 3.51 2.13 7.99; C 1.59 4.16 7.86; C -2.50 3.25 8.08; Mo -0.90 2.55 -8.77; Mo 2.69 0.00 -8.80; C 1.54 -4.44 7.91; C -3.12 -3.06 8.14; Mo -2.71 -0.04 -8.84; Mo 0.90 -2.60 -8.84; C -4.31 1.62 8.12; C 4.49 1.14 8.12; Mo 1.80 2.58 -8.82; C -0.73 4.87 7.99; Mo -1.83 -2.57 -8.85; C 2.91 -4.13 7.95; C -4.11 -2.05 8.25; C 0.64 5.18 7.96; C 5.08 -1.18 8.08; C 4.68 -2.52 8.04; C 3.91 3.48 8.14; Mo 3.62 -2.57 -8.76; C -3.50 4.25 8.16; Mo -3.61 2.54 -8.82; Mo -3.62 6.41 -6.59; Mo 3.63 -6.43 -6.58; C 1.13 -5.78 7.99; Mo 4.54 2.52 -8.73; C 5.89 1.45 8.19; Mo -4.57 -2.55 -8.76; C -1.70 5.88 8.18; Mo 0.92 5.11 -8.84; Mo -5.45 0.01 -8.75; Mo 1.84 -5.18 -8.76; Mo -1.82 5.15 -8.83; C 3.88 -5.15 8.14; C -3.10 5.59 8.27; C 5.27 -4.85 8.22; C 3.48 -6.47 8.14; Mo -4.54 5.10 -8.75; C 4.47 -7.48 8.26"}, "notes_on_the_results": {"doubts": ["In RPBE+D4, at the interface, the program questioned a state or an energy (dispersion_reference_change)."]}, "run_times": ["r²SCAN+rVV10 stresses of the perfect crystal, for its lattice, in the DFT code (1 atoms): 11 s on 16 vCPUs (AMD EPYC).", "relaxations with the learned potential PET-MAD, which propose the guest's sites, 3 runs (128 to 184 atoms): 85 to 205 s each on 16 vCPUs (AMD EPYC, Intel Xeon).", "r²SCAN+rVV10 relaxation, 22 runs (128 to 184 atoms): 210 to 2,455 s each on 8 vCPUs (AMD EPYC, Intel Xeon).", "r²SCAN+rVV10 single point, with a search for lower electronic states, in the DFT code (128 atoms): 28 s on one H200.", "r²SCAN+rVV10 single point, with a search for lower electronic states, in the DFT code, 9 runs (128 to 184 atoms): 715 to 1,319 s each on 16 vCPUs (AMD EPYC, AMD EPYC 9755, Intel Xeon).", "rev-vdW-DF2 stresses of the perfect crystal, for its lattice, in the DFT code (1 atoms): 12 s on 16 vCPUs (AMD EPYC).", "rev-vdW-DF2 single point, with a search for lower electronic states, in the DFT code, 2 runs (128 atoms): 175 to 176 s each on 16 vCPUs (AMD EPYC, Intel Xeon).", "RPBE+D4 stresses of the perfect crystal, for its lattice, in the DFT code (1 atoms): 9 s on 16 vCPUs (AMD EPYC).", "RPBE+D4 single point, with a search for lower electronic states, in the DFT code, 2 runs (128 atoms): 259 to 310 s each on 16 vCPUs (AMD EPYC, Intel Xeon).", "r²SCAN+rVV10 single point, with a search for lower electronic states, in the DFT code, 5 runs (184 to 185 atoms): 36 to 61 s each on one H100.", "rev-vdW-DF2 single point, with a search for lower electronic states, in the DFT code, 6 runs (184 to 185 atoms): 29 to 41 s each on one H100.", "RPBE+D4 single point, with a search for lower electronic states, in the DFT code, 6 runs (184 to 185 atoms): 21 to 34 s each on one H100.", "r²SCAN+rVV10 relaxation, 6 runs (184 to 185 atoms): 20 to 80 s each on one H100.", "r²SCAN+rVV10 relaxation (184 atoms): 368 s on 16 vCPUs (Intel Xeon)."]}